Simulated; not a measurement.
{"formula": "Ti3Si", "space_group": "P6_3/mmc", "property": "orbital make-up of the electronic states", "method": {"name": "r²SCAN, with Löwdin's projections of the states", "program": "our DFT code", "known_error": "In our tests on 61 crystals, our DFT code and VASP agreed within 0.05 eV on a centre and 1 point on a share nine times in ten, but another choice of orbitals often changes a share by 10 to 60% of itself, and typically moves a centre by 0.1 eV, or by 0.3 for an early metal's d and 0.7 for a metal's p."}, "notes": ["Our DFT code projects the states on free atoms' orbitals, made orthogonal by Löwdin's method, and our own script averages over energy, so counts and shares are approximate.", "A shell's centre is the mean energy of the middle 80% of its filled states, over all its element's atoms, and its marks are the means around their 10% and 90% points. Its count includes its share of the bonds, so a formally empty shell has one too.", "Energies are from the Fermi level, and states are counted down to −17 eV. A shell may have gaps between its marks, so its centre is a mean and needn't be a level. Weight in a distant band can pull a mark far out, and the centre too.", "Densities of states are of both spins, and are converged to about 5%, except beside narrow peaks and in dips. Those at the Fermi level are averaged over about 0.1 eV, so beside a steep edge they take in its tail.", "The rest of the states lies in shells that aren't named, such as most elements' outer s, or in no orbital, as between the atoms. Most metals' empty p shells aren't projected on, so their neighbours' counts and shares take in part of that weight."], "structure": {"cell": {"a": 5.629, "c": 4.503}, "sites": [["Ti", "6h", 0.828, 0.656, 0.25], ["Si", "2c", "1/3", "2/3", 0.25]], "relaxed_in": "r²SCAN", "starting_structure": "a calculated one from the Materials Project"}, "values": {"filled_shells": {"Ti 3d": {"electrons_per_atom": 3.0, "centre_eV": -1.61, "lower_mark_eV": -4.0, "upper_mark_eV": -0.4}, "Si 3p": {"electrons_per_atom": 3.3, "centre_eV": -3.49, "lower_mark_eV": -5.0, "upper_mark_eV": -1.8}}, "states_at_the_fermi_level_per_eV_per_atom": 0.82, "mean_states_per_eV_per_atom_in_ranges_from_the_fermi_level": {"−1.5 to 0 eV": 0.95, "−0.3 to 0 eV": 0.51, "0 to 0.3 eV": 0.96, "0 to 1.5 eV": 1.1}, "shares_at_the_fermi_level_percent": {"Ti 3d": 90, "Si 3p": 4, "the rest": 5}, "states_at_the_fermi_level_per_eV_per_atom_of_its_element": {"Ti 3d": 0.99, "Si 3p": 0.15}}, "ground_state": {"method": "r²SCAN", "program": "our DFT code", "energy_above_hull_meV_per_atom": 59, "magnetic_order": "none"}, "notes_on_the_results": {"notes": ["Within 1.5 eV of the Fermi level the density of states, per eV and atom and averaged over about 0.1 eV, is highest (1.69) at −0.65 eV. It stays above half of that from −1.28 to −0.43 eV. Within 1.5 eV of the Fermi level it is lowest (0.36) at −0.25 eV.", "The remaining notes are on the crystal's structure and ground state.", "Another structure of this formula, one from the Materials Project in space group P4_2/n, lies 51 meV per atom below the crystal."]}, "run_times": {"this_property": ["Our DFT code, r²SCAN single point with density of states (8 atoms, 392 k-points, 2,940-point k-mesh for the density of states): 28 s on 4 vCPUs (AMD EPYC)."]}}